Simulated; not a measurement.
{"formula": "MgCu4Zn2", "space_group": "I4/mmm", "property": "orbital make-up of the electronic states", "method": {"name": "r²SCAN, with Löwdin's projections of the states", "program": "our DFT code", "known_error": "In our tests on 61 crystals, our DFT code and VASP agreed within 0.05 eV on a centre and 1 point on a share nine times in ten, but another choice of orbitals often changes a share by 10 to 60% of itself, and typically moves a centre by 0.1 eV, or by 0.3 for an early metal's d and 0.7 for a metal's p."}, "notes": ["Our DFT code projects the states on free atoms' orbitals, made orthogonal by Löwdin's method, and our own script averages over energy, so counts and shares are approximate.", "A shell's centre is the mean energy of the middle 80% of its filled states, over all its element's atoms, and its marks are the means around their 10% and 90% points. Its count includes its share of the bonds, so a formally empty shell has one too.", "In our tests against measurement (in arXiv:1505.05245 and arXiv:2007.11150), r²SCAN put the d states of Zn and Cd 1.6 to 3.2 eV too high.", "Energies are from the Fermi level, and states are counted down to −12 eV, or −17 for Zn 3d. A shell may have gaps between its marks, so its centre is a mean and needn't be a level. Weight in a distant band can pull a mark far out, and the centre too.", "Densities of states are of both spins, and are converged to about 5%, except beside narrow peaks and in dips. Those at the Fermi level are averaged over about 0.1 eV, so beside a steep edge they take in its tail."], "caution": "Some of these results are doubtful; see the notes after them.", "structure": {"cell": {"a": 6.246, "c": 4.844}, "sites": [["Mg", "2a", 0, 0, 0], ["Cu", "8h", 0.3049, 0.3049, 0], ["Zn", "4d", 0, 0.5, 0.25]], "relaxed_in": "r²SCAN", "starting_structure": "a calculated one from the Alexandria database"}, "values": {"filled_shells": {"Cu 3d": {"electrons_per_atom": 9.8, "centre_eV": -3.23, "lower_mark_eV": -4.2, "upper_mark_eV": -2.3}, "Zn 3d": {"electrons_per_atom": 10.0, "centre_eV": -7.71, "lower_mark_eV": -8.2, "upper_mark_eV": -7.1}}, "states_at_the_fermi_level_per_eV_per_atom": 0.31, "mean_states_per_eV_per_atom_in_ranges_from_the_fermi_level": {"−1.5 to 0 eV": 0.31, "−0.3 to 0 eV": 0.33, "0 to 0.3 eV": 0.28, "0 to 1.5 eV": 0.27}, "shares_at_the_fermi_level_percent": {"Cu 3d": 15, "Zn 3d": 1, "the rest": 84}, "states_at_the_fermi_level_per_eV_per_atom_of_its_element": {"Cu 3d": 0.079, "Zn 3d": 0.008}}, "ground_state": {"method": "r²SCAN", "program": "our DFT code", "energy_above_hull_meV_per_atom": 83, "magnetic_order": "none"}, "notes_on_the_results": {"notes": ["Within 1.5 eV of the Fermi level the density of states, per eV and atom and averaged over about 0.1 eV, is highest (0.43) at the lower end of that range. Within 1.5 eV of the Fermi level it is lowest (0.24) at the upper end of that range.", "The rest of the states lies in shells that aren't named, such as most elements' outer s, or in no orbital, as between the atoms. At the Fermi level it is so large that the named shells are a poor description. Most metals' empty p shells aren't projected on, so their neighbours' counts and shares take in part of that weight."]}, "run_times": {"this_property": ["Our DFT code, r²SCAN single point with density of states (7 atoms, 9×9×9 k-mesh, 17×17×17 k-mesh for the density of states): 13 s on 16 vCPUs (AMD EPYC)."]}}